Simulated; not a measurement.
{"formula": "GdAgO2", "space_group": "P6_3/mmc", "property": "Bader charges", "method": {"name": "r²SCAN, with Bader's analysis of the density", "program": "our DFT code", "known_error": "In our tests on over 100 crystals, our DFT code's and VASP's mean charges of an element differed by 0.01 e in the median, and by about 0.3 e at most, in perchlorates, where our DFT code's match a calculation with all the electrons."}, "notes": ["A Bader charge is not an oxidation state: in a salt it's usually smaller, and in an alloy it also counts how the atoms share the space.", "Our own script averages the atoms' charges, and gives any maximum of the density on a bond between two like atoms of a non-metal or metalloid to those atoms.", "The remaining notes are on the crystal's structure and ground state.", "The gap in r²SCAN is typically 20 to 30% too narrow, by our tests.", "r²SCAN can choose the wrong magnetic order, or give one to a crystal that really has none."], "structure": {"cell": {"a": 3.58, "c": 12.41}, "sites": [["Ag", "2c", "1/3", "2/3", 0.25], ["Gd", "2a", 0, 0, 0], ["O", "4f", "1/3", "2/3", 0.0845]], "relaxed_in": "r²SCAN", "starting_structure": "a calculated one from the Open Quantum Materials Database"}, "values": {"mean_charges_e": {"Ag": 0.47, "Gd": 2.14, "O": -1.31}, "mean_basin_volumes_Å3": {"Ag": 24.8, "Gd": 14.9, "O": 14.6}}, "ground_state": {"method": "r²SCAN", "program": "our DFT code", "energy_above_hull_meV_per_atom": 4, "magnetic_order": "antiferromagnetic"}, "run_times": {"this_property": ["Our DFT code, r²SCAN single point with Bader charges (16 atoms, 162 k-points, spin-polarised): 39 s on 16 vCPUs (Intel Xeon)."]}}